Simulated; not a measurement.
{"formula": "BaFe8As4", "space_group": "I4/m", "property": "magnetic ground state among collinear orders", "method": {"name": "r²SCAN", "program": "dft", "known_error": "On metals of V to Ni other than oxides and halides in our tests, it told rightly whether a magnet has a net moment or is an antiferromagnet in 82 of 96, made strong magnets' net moments 14% too large on average, and gave moments to 13 of 22 that have no magnetic order. Its competing phases and elements may have used any of our builds. Put on one zero, their energies agreed within 0.13 meV per atom in nine of ten, but about one magnetic run in fifty ended in another state."}, "notes": ["The moments are spins alone, and a site's is that within a sphere whose radius is about 0.4 of its atom's shortest bond.", "A label such as Fe1 counts that element's sites, in the structure's order.", "r²SCAN puts the magnetic metals Cr, Fe and Co too low in energy beside many of their compounds, so one that has been made can seem unstable, most of all where that element is among its competing phases.", "Plain r²SCAN's moments in the antiferromagnetic metals that we tested were about right where the measured ones are large, but 1 to 2 μB too high where those are about 2 μB or less. Plain r²SCAN also gives moments, small or large, to many metals that have no magnetic order."], "caution": "Some of these results are doubtful; see the notes after them.", "values": {"magnetic_order": "antiferromagnetic", "kind_of_order_is_decided_in_this_method": true, "net_moment_μB_per_formula_unit": 0.0, "site_moments_μB": {"Fe1": [2.86, -2.86], "Fe2": [2.84, -2.84, 2.76, -2.76]}, "list_of_orders": [{"order": "parallel spins", "energy_meV_per_magnetic_atom": 0}, {"order": "the ground state's order (spins opposed in none of the Fe1–Fe2 pairs at 2.46 Å, none at 2.58 Å, half of the Fe2–Fe2 pairs at 2.79 Å and half of the Fe1–Fe2 pairs at 3.74 Å)", "energy_meV_per_magnetic_atom": 4.3}, {"order": "spins opposed in none of the Fe1–Fe2 pairs at 2.46 Å, none at 2.58 Å, all of the Fe2–Fe2 pairs at 2.79 Å and all of the Fe1–Fe2 pairs at 3.74 Å", "energy_meV_per_magnetic_atom": 14.1}, {"order": "spins opposed in all of the Fe1–Fe2 pairs at 2.46 Å, none at 2.58 Å, none of the Fe2–Fe2 pairs at 2.79 Å and none of the Fe1–Fe2 pairs at 3.74 Å", "energy_meV_per_magnetic_atom": 113}]}, "structure": {"cell": {"a": 10.522, "c": 3.838}, "sites": [["Ba", "2a", 0, 0, 0], ["Fe", "8h", 0.0217, 0.3766, 0], ["Fe", "8h", 0.2081, 0.6614, 0], ["As", "8h", 0.2502, 0.4232, 0]], "relaxed_in": "r²SCAN", "starting_structure": "a calculated one from the Open Quantum Materials Database"}, "ground_state": {"method": "r²SCAN", "program": "dft", "energy_above_hull_meV_per_atom": 35}, "notes_on_the_results": {"notes": ["By their coarse meshes of k-points, the list's energies can be several meV off.", "Spins are parallel out to 2.68 Å, and opposed in half of the Fe2–Fe2 pairs at 2.82 Å and in none of the Fe1–Fe2 pairs at 3.58 Å.", "This is the lowest state found from 14 collinear starts. The list's distances and energies, per Fe, are from rougher runs with fewer k-points, on the structure relaxed from parallel spins. With the two compared states relaxed and with the full k-points, this state lies 5.7 meV per Fe below parallel spins. The list leaves out further states, from +61 up.", "In its magnetic order, a distortion strains the crystal by up to 1.4% and shifts atoms by up to 0.06 Å, which is averaged out in the structure that is given."]}}